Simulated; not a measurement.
{"formula": "CsNiI3", "space_group": "P6_3/mmc", "property": "band gap and magnetic moments under pressure", "method": {"name": "r²SCAN+U+rVV10 (U = 2.4 eV on Ni), from cells of slightly less and more volume with the shape and atoms relaxed, at 0 K", "program": "dft", "known_error": "In our tests of r²SCAN on nine mostly stiff crystals without moments, the gap's dE/d ln V was on average 1.0 eV from the measured one and its dE/dP 7 meV per GPa, though a soft crystal's error per GPa can be many times that, and those tests say nothing of a magnet's slopes."}, "notes": ["The slopes leave out spin–orbit coupling, which can change them.", "The remaining notes are on the crystal's structure and ground state.", "In our tests on five chlorides and bromides, the gap in r²SCAN with a U was up to 1.5 eV too narrow.", "With spin–orbit coupling a gap in r²SCAN+U+rVV10 is usually too narrow, so it needn't be nearer the real one than the gap without.", "r²SCAN+U+rVV10 can choose the wrong magnetic order, or give one to a crystal that really has none."], "caution": "The crystal's structure or ground state is in some doubt; see the notes after the results.", "structure": {"cell": {"a": 7.987, "c": 6.699}, "sites": [["Cs", "2c", "1/3", "2/3", 0.25], ["Ni", "2a", 0, 0, 0], ["I", "6h", 0.84, 0.68, 0.25]], "relaxed_in": "r²SCAN+U+rVV10 (U = 2.4 eV on Ni)", "starting_structure": "a measured one from the Crystallography Open Database"}, "values": {"gap_slope_with_pressure_meV_per_GPa": -71.8, "gap_slope_with_log_volume_eV": 1.22, "least_direct_gap_slope_with_log_volume_eV": 1.22, "log_moment_slope_with_log_volume": 0.08, "hydrostatic_bulk_modulus_GPa": 16.9}, "ground_state": {"method": "r²SCAN+U+rVV10", "program": "dft", "energy_above_hull_meV_per_atom": 0, "band_gap_eV": 1.8, "band_gap_with_spin_orbit_eV": 1.69, "magnetic_order": "antiferromagnetic"}, "notes_on_the_results": {"notes": ["With 2% less and more volume (steps of 0.02 in ln V), and the shape and atoms relaxed, in the same magnetic order, the pressure changes by +0.36 and −0.32 GPa, which is a bulk modulus of 16.9 GPa. Each 1% of volume changes a by 0.35% and c by 0.29%.", "The r²SCAN+U+rVV10 gap changes by −25 meV when squeezed and by +24 meV when stretched, so dE/d ln V is 1.22 eV and dE/dP is −71.8 meV per GPa.", "The gap stays direct, so the least direct gap has nearly the same slope.", "The integral of the spin density's size, which is 0.39 μB per atom, changes by −0.17% when squeezed and by +0.15% when stretched, so d ln m/d ln V is 0.08.", "The remaining notes are on the crystal's structure and ground state.", "The ground state's band edges weren't searched for again with spin–orbit coupling, so its gap with that may be too wide."]}, "run_times": {"this_property": ["r²SCAN+U+rVV10 relaxation in a fixed cell, 8 runs (20 atoms, 60 k-points, spin-polarised): from 27 s (1 step) to 79 s (3 steps) on 16 vCPUs (AMD EPYC), summing to 6.0 min.", "r²SCAN+U+rVV10 single point with band energies, 3 runs (20 atoms, 60 k-points, bands at 33 k-points, spin-polarised): 66 to 82 s each on 16 vCPUs (AMD EPYC), summing to 3.6 min.", "Together these used 2.6 vCPU-hours."]}}